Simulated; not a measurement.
{"series": "Responses to fields and strains: Wurtzites with 2 Mg on cation sites and 2 Zr on cation sites, in a cell of 48 formula units, stress-free", "what_changes": "the host", "about": "These values are gathered from the members' own records, and the series may have further members that aren't given here. A pair of members is compared in the methods that have both. The methods disagree on it if two put it in opposite orders, each by more than any stated margin, and it's otherwise too close to tell if one is within that margin. Signs are counted likewise. A percentage is null where the mean size is within the margin. Agreement between methods doesn't show that they're right.", "quantities": [{"quantity": "the wurtzite phase's static permittivity along c", "methods_and_checks": [{"for": ["AlN", "Al0.75Sc0.25N"], "about": "DFT, for one domain at 0 K, from structures that the learned potential PET-MAD proposed. Each functional has its own relaxations. Against measurements, the static permittivity of stress-free cells in r²SCAN+rVV10 had errors of −35 to +15% (9 values) in AlN and its alloys."}, {"for": ["GaN"], "about": "DFT, for one domain at 0 K, from structures that the learned potential PET-MAD proposed. Each functional has its own relaxations. Against measurements, the static permittivity of stress-free cells in r²SCAN+rVV10 had errors of +0 to +1% (2 values) in GaN."}], "members": [{"member": "AlN", "r²SCAN+rVV10": 9.97, "r²SCAN": 9.99, "PBEsol": 10.67, "LDA": 10.41, "HSE06": 9.97}, {"member": "GaN", "r²SCAN+rVV10": 11.12, "r²SCAN": 11.21, "PBEsol": 11.81, "LDA": 11.33, "HSE06": 10.87}, {"member": "Al0.75Sc0.25N", "r²SCAN+rVV10": 12.85, "r²SCAN": 12.85, "PBEsol": 13.83, "LDA": 13.63, "HSE06": 12.74}], "agreement": {"margin": 0.05, "all methods": {"on_each_member's_sign": {"agree": 3, "disagree": 0}, "on_each_pair's_order": {"agree": 3, "disagree": 0}}, "r²SCAN against r²SCAN+rVV10": {"on_each_member's_sign": {"agree": 3, "disagree": 0}, "on_each_pair's_order": {"agree": 3, "disagree": 0}, "mean_difference": 0.0367, "mean_absolute_difference_as_percent_of_the_mean_size": 0.3, "mean_absolute_difference_in_changes_between_members_as_percent_of_their_mean_size": 3.1}, "PBEsol against r²SCAN+rVV10": {"on_each_member's_sign": {"agree": 3, "disagree": 0}, "on_each_pair's_order": {"agree": 3, "disagree": 0}, "mean_difference": 0.79, "mean_absolute_difference_as_percent_of_the_mean_size": 7.0, "mean_absolute_difference_in_changes_between_members_as_percent_of_their_mean_size": 10.1}, "LDA against r²SCAN+rVV10": {"on_each_member's_sign": {"agree": 3, "disagree": 0}, "on_each_pair's_order": {"agree": 3, "disagree": 0}, "mean_difference": 0.477, "mean_absolute_difference_as_percent_of_the_mean_size": 4.2, "mean_absolute_difference_in_changes_between_members_as_percent_of_their_mean_size": 19.8}, "HSE06 against r²SCAN+rVV10": {"on_each_member's_sign": {"agree": 3, "disagree": 0}, "on_each_pair's_order": {"agree": 3, "disagree": 0}, "mean_difference": -0.12, "mean_absolute_difference_as_percent_of_the_mean_size": 1.1, "mean_absolute_difference_in_changes_between_members_as_percent_of_their_mean_size": 8.7}}}, {"quantity": "the wurtzite phase's e33, in C/m²", "methods_and_checks": [{"for": ["AlN", "Al0.75Sc0.25N"], "about": "DFT, for one domain at 0 K, from structures that the learned potential PET-MAD proposed. Each functional has its own relaxations. Against measurements, the constants e of stress-free cells in r²SCAN+rVV10 had errors of −13 to +24% (14 values) in AlN and its alloys."}, {"for": ["GaN"], "about": "DFT, for one domain at 0 K, from structures that the learned potential PET-MAD proposed. Each functional has its own relaxations. This quantity wasn't checked against measurements in GaN."}], "members": [{"member": "AlN", "r²SCAN+rVV10": 1.72, "r²SCAN": 1.66, "PBEsol": 1.8, "LDA": 1.88, "HSE06": 1.75}, {"member": "GaN", "r²SCAN+rVV10": 0.97, "r²SCAN": 0.9, "PBEsol": 0.93, "LDA": 1.0, "HSE06": 0.94}, {"member": "Al0.75Sc0.25N", "r²SCAN+rVV10": 2.41, "r²SCAN": 2.32, "PBEsol": 2.57, "LDA": 2.72, "HSE06": 2.43}], "agreement": {"margin": 0.015, "all methods": {"on_each_member's_sign": {"agree": 3, "disagree": 0}, "on_each_pair's_order": {"agree": 3, "disagree": 0}}, "r²SCAN against r²SCAN+rVV10": {"on_each_member's_sign": {"agree": 3, "disagree": 0}, "on_each_pair's_order": {"agree": 3, "disagree": 0}, "mean_difference": -0.0733, "mean_absolute_difference_as_percent_of_the_mean_size": 4.3, "mean_absolute_difference_in_changes_between_members_as_percent_of_their_mean_size": 2.1}, "PBEsol against r²SCAN+rVV10": {"on_each_member's_sign": {"agree": 3, "disagree": 0}, "on_each_pair's_order": {"agree": 3, "disagree": 0}, "mean_difference": 0.0667, "mean_absolute_difference_as_percent_of_the_mean_size": 5.5, "mean_absolute_difference_in_changes_between_members_as_percent_of_their_mean_size": 13.9}, "LDA against r²SCAN+rVV10": {"on_each_member's_sign": {"agree": 3, "disagree": 0}, "on_each_pair's_order": {"agree": 3, "disagree": 0}, "mean_difference": 0.167, "mean_absolute_difference_as_percent_of_the_mean_size": 9.8, "mean_absolute_difference_in_changes_between_members_as_percent_of_their_mean_size": 19.4}, "HSE06 against r²SCAN+rVV10": {"on_each_member's_sign": {"agree": 3, "disagree": 0}, "on_each_pair's_order": {"agree": 3, "disagree": 0}, "mean_difference": 0.00667, "mean_absolute_difference_as_percent_of_the_mean_size": 1.6, "mean_absolute_difference_in_changes_between_members_as_percent_of_their_mean_size": 4.2}}}, {"quantity": "the wurtzite phase's d33 with its plane clamped, in pm/V", "methods_and_checks": [{"for": ["AlN", "Al0.75Sc0.25N"], "about": "DFT, for one domain at 0 K, from structures that the learned potential PET-MAD proposed. Each functional has its own relaxations. Against measurements, the constants d of stress-free cells in r²SCAN+rVV10 had errors of −22 to +28% (9 values) in AlN and its alloys."}, {"for": ["GaN"], "about": "DFT, for one domain at 0 K, from structures that the learned potential PET-MAD proposed. Each functional has its own relaxations. This quantity wasn't checked against measurements in GaN."}], "members": [{"member": "AlN", "r²SCAN+rVV10": 5.04, "r²SCAN": 4.89, "PBEsol": 5.77, "LDA": 5.76, "HSE06": 5.18}, {"member": "GaN", "r²SCAN+rVV10": 2.68, "r²SCAN": 2.51, "PBEsol": 2.73, "LDA": 2.75, "HSE06": 2.62}, {"member": "Al0.75Sc0.25N", "r²SCAN+rVV10": 10.76, "r²SCAN": 10.22, "PBEsol": 12.96, "LDA": 13.45, "HSE06": 10.95}], "agreement": {"margin": 0.05, "all methods": {"on_each_member's_sign": {"agree": 3, "disagree": 0}, "on_each_pair's_order": {"agree": 3, "disagree": 0}}, "r²SCAN against r²SCAN+rVV10": {"on_each_member's_sign": {"agree": 3, "disagree": 0}, "on_each_pair's_order": {"agree": 3, "disagree": 0}, "mean_difference": -0.287, "mean_absolute_difference_as_percent_of_the_mean_size": 4.7, "mean_absolute_difference_in_changes_between_members_as_percent_of_their_mean_size": 4.8}, "PBEsol against r²SCAN+rVV10": {"on_each_member's_sign": {"agree": 3, "disagree": 0}, "on_each_pair's_order": {"agree": 3, "disagree": 0}, "mean_difference": 0.993, "mean_absolute_difference_as_percent_of_the_mean_size": 16.1, "mean_absolute_difference_in_changes_between_members_as_percent_of_their_mean_size": 26.6}, "LDA against r²SCAN+rVV10": {"on_each_member's_sign": {"agree": 3, "disagree": 0}, "on_each_pair's_order": {"agree": 3, "disagree": 0}, "mean_difference": 1.16, "mean_absolute_difference_as_percent_of_the_mean_size": 18.8, "mean_absolute_difference_in_changes_between_members_as_percent_of_their_mean_size": 32.4}, "HSE06 against r²SCAN+rVV10": {"on_each_member's_sign": {"agree": 3, "disagree": 0}, "on_each_pair's_order": {"agree": 3, "disagree": 0}, "mean_difference": 0.09, "mean_absolute_difference_as_percent_of_the_mean_size": 2.1, "mean_absolute_difference_in_changes_between_members_as_percent_of_their_mean_size": 3.1}}}, {"quantity": "the wurtzite phase's thickness coupling kt², in %", "methods_and_checks": [{"for": ["AlN", "Al0.75Sc0.25N"], "about": "DFT, for one domain at 0 K, from structures that the learned potential PET-MAD proposed. Each functional has its own relaxations. Against measurements, the coupling of stress-free cells in r²SCAN+rVV10 had errors of −4 to +94% (7 values) in AlN and its alloys."}, {"for": ["GaN"], "about": "DFT, for one domain at 0 K, from structures that the learned potential PET-MAD proposed. Each functional has its own relaxations. This quantity wasn't checked against measurements in GaN."}], "members": [{"member": "AlN", "r²SCAN+rVV10": 8.9, "r²SCAN": 8.4, "PBEsol": 9.9, "LDA": 10.5, "HSE06": 9.3}, {"member": "GaN", "r²SCAN+rVV10": 2.6, "r²SCAN": 2.2, "PBEsol": 2.4, "LDA": 2.7, "HSE06": 2.5}, {"member": "Al0.75Sc0.25N", "r²SCAN+rVV10": 18.6, "r²SCAN": 17.2, "PBEsol": 21.4, "LDA": 23.3, "HSE06": 19.1}], "agreement": {"margin": 0.15, "all methods": {"on_each_member's_sign": {"agree": 3, "disagree": 0}, "on_each_pair's_order": {"agree": 3, "disagree": 0}}, "r²SCAN against r²SCAN+rVV10": {"on_each_member's_sign": {"agree": 3, "disagree": 0}, "on_each_pair's_order": {"agree": 3, "disagree": 0}, "mean_difference": -0.767, "mean_absolute_difference_as_percent_of_the_mean_size": 7.6, "mean_absolute_difference_in_changes_between_members_as_percent_of_their_mean_size": 6.3}, "PBEsol against r²SCAN+rVV10": {"on_each_member's_sign": {"agree": 3, "disagree": 0}, "on_each_pair's_order": {"agree": 3, "disagree": 0}, "mean_difference": 1.2, "mean_absolute_difference_as_percent_of_the_mean_size": 13.3, "mean_absolute_difference_in_changes_between_members_as_percent_of_their_mean_size": 18.7}, "LDA against r²SCAN+rVV10": {"on_each_member's_sign": {"agree": 3, "disagree": 0}, "on_each_pair's_order": {"agree": 3, "disagree": 0}, "mean_difference": 2.13, "mean_absolute_difference_as_percent_of_the_mean_size": 21.3, "mean_absolute_difference_in_changes_between_members_as_percent_of_their_mean_size": 28.7}, "HSE06 against r²SCAN+rVV10": {"on_each_member's_sign": {"agree": 3, "disagree": 0}, "on_each_pair's_order": {"agree": 3, "disagree": 0}, "mean_difference": 0.267, "mean_absolute_difference_as_percent_of_the_mean_size": 3.3, "mean_absolute_difference_in_changes_between_members_as_percent_of_their_mean_size": 3.8}}}, {"quantity": "the wurtzite phase's C33, in GPa", "methods_and_checks": [{"for": ["AlN", "Al0.75Sc0.25N"], "about": "DFT, for one domain at 0 K, from structures that the learned potential PET-MAD proposed. Each functional has its own relaxations. Against measurements, the stiffness of stress-free cells in r²SCAN+rVV10 had errors of −16 to +14% (19 values) in AlN and its alloys."}, {"for": ["GaN"], "about": "DFT, for one domain at 0 K, from structures that the learned potential PET-MAD proposed. Each functional has its own relaxations. Against measurements, the stiffness of stress-free cells in r²SCAN+rVV10 had errors of −2 to +5% (5 values) in GaN."}], "members": [{"member": "AlN", "r²SCAN+rVV10": 341.0, "r²SCAN": 341.0, "PBEsol": 312.0, "LDA": 326.0, "HSE06": 337.0}, {"member": "GaN", "r²SCAN+rVV10": 362.0, "r²SCAN": 358.0, "PBEsol": 342.0, "LDA": 365.0, "HSE06": 360.0}, {"member": "Al0.75Sc0.25N", "r²SCAN+rVV10": 224.0, "r²SCAN": 227.0, "PBEsol": 199.0, "LDA": 202.0, "HSE06": 222.0}], "agreement": {"margin": 1.5, "all methods": {"on_each_member's_sign": {"agree": 3, "disagree": 0}, "on_each_pair's_order": {"agree": 3, "disagree": 0}}, "r²SCAN against r²SCAN+rVV10": {"on_each_member's_sign": {"agree": 3, "disagree": 0}, "on_each_pair's_order": {"agree": 3, "disagree": 0}, "mean_difference": -0.333, "mean_absolute_difference_as_percent_of_the_mean_size": 0.8, "mean_absolute_difference_in_changes_between_members_as_percent_of_their_mean_size": 5.1}, "PBEsol against r²SCAN+rVV10": {"on_each_member's_sign": {"agree": 3, "disagree": 0}, "on_each_pair's_order": {"agree": 3, "disagree": 0}, "mean_difference": -24.7, "mean_absolute_difference_as_percent_of_the_mean_size": 8.0, "mean_absolute_difference_in_changes_between_members_as_percent_of_their_mean_size": 6.5}, "LDA against r²SCAN+rVV10": {"on_each_member's_sign": {"agree": 3, "disagree": 0}, "on_each_pair's_order": {"agree": 3, "disagree": 0}, "mean_difference": -11.3, "mean_absolute_difference_as_percent_of_the_mean_size": 4.3, "mean_absolute_difference_in_changes_between_members_as_percent_of_their_mean_size": 18.1}, "HSE06 against r²SCAN+rVV10": {"on_each_member's_sign": {"agree": 3, "disagree": 0}, "on_each_pair's_order": {"agree": 3, "disagree": 0}, "mean_difference": -2.67, "mean_absolute_difference_as_percent_of_the_mean_size": 0.9, "mean_absolute_difference_in_changes_between_members_as_percent_of_their_mean_size": 1.4}}}]}